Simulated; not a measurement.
{"formula": "BaSnSi3O9", "space_group": "P-6c2", "property": "surface energy and band edges", "of": {"face": "(1 0 -1 2)", "terminations": ["O, with O at 1.01 Å and O at 1.38 Å beneath it as cut", "O, with Si at 1.54 Å beneath it as cut"]}, "method": {"name": "r²SCAN on a slab", "program": "dft"}, "notes": ["The cut isn't flat, but goes round some atoms.", "The slab's two sides differ, so its energy and stress are their means, and any pair of numbers is in the order of the terminations.", "The slab is bare and stoichiometric. A learned potential (PET-OMat) chose its cut.", "The values leave out spin–orbit coupling.", "The remaining notes are on the crystal's structure and ground state.", "The gap in r²SCAN is typically 20 to 30% too narrow, by our tests."], "caution": "Some of these results are doubtful; see the notes after them.", "structure": {"cell": {"a": 6.753, "c": 9.888}, "sites": [["Ba", "2a", 0, 0, 0], ["Sn", "2c", "1/3", "2/3", 0], ["Si", "6k", 0.4479, 0.0503, 0.25], ["O", "6k", 0.4173, 0.2774, 0.25], ["O", "12l", 0.0873, 0.41, 0.1144]], "relaxed_in": "r²SCAN", "starting_structure": "a measured one from the Crystallography Open Database", "slab": {"atoms": 140, "thickness_A": 18.9, "surface_cell": {"a": 6.75, "b": 15.32, "gamma": 90.0}}}, "values": {"mean_surface_energy_J_per_m2": null, "ionisation_energy_eV": null, "electron_affinity_eV": null}, "ground_state": {"method": "r²SCAN", "program": "dft", "energy_above_hull_meV_per_atom": 0, "magnetic_order": "none"}, "notes_on_the_results": {"notes": ["As cut, the slab has an electric field inside, from a polar cut or from charge that passes between its sides, and it wasn't relaxed. Another termination of this face needn't have one. Such a field tilts a slab's levels, and makes its energy depend on its thickness. So its figures are unreliable, and none is given as a value.", "The cut breaks 5.8 Ba–O (2.77 Å) and 5.8 Sn–O (2.04 Å) bonds per nm², besides 5.8 Ba–O (3.50 Å) contacts, for the two new faces together."], "on_the_method": {"known_error": "None applies, since it gives no value."}}, "run_times": {"this_property": ["The learned potential PET-OMat, first guess at the structure, which DFT may not use (28 atoms): 10 s on 4 vCPUs (AMD EPYC).", "The learned potential PET-OMat, screening and relaxations of candidate slabs, 7 runs: from 2.2 min (at most 128 atoms, 1 face) to 8.0 min (at most 128 atoms, 9 faces) on 16 vCPUs, summing to 34 min.", "r²SCAN single point, 22 runs: from 17 s (56 atoms, 18 k-points) to 12 min (168 atoms, 25 k-points, cell with vacuum) on 16 vCPUs (AMD EPYC), summing to 72 min.", "r²SCAN single point, 5 runs (28 atoms): from 23 s (32 k-points) to 46 s (42 k-points) on 4 vCPUs, summing to 3.0 min.", "r²SCAN relaxation in a fixed cell, 4 runs (cell with vacuum): from 94 s (112 atoms, 4 k-points, 8 steps) to 4.0 min (168 atoms, 6 k-points, 8 steps) on 16 vCPUs (AMD EPYC), summing to 11 min.", "r²SCAN single point with band energies (168 atoms, 9 k-points, bands at 12 k-points, cell with vacuum): 5.2 min on 16 vCPUs (AMD EPYC).", "r²SCAN single point with band energies, 2 runs (28 atoms, bands at 1 k-point): 17 s (18 k-points) and 19 s (3×3×3 k-mesh) on 4 vCPUs (AMD EPYC).", "HSE06 single point with band energies (28 atoms, 18 k-points, bands at 1 k-point): 24 s on 16 vCPUs (Intel Xeon).", "HSE06 single point (112 atoms, 4 k-points, cell with vacuum): 88 min on 32 vCPUs (AMD EPYC).", "Together these used 80 vCPU-hours.", "These runs were for 9 cuts of its faces together."]}}